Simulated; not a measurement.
{"formula": "InBi", "space_group": "P6_3mc", "property": "orbital make-up of the electronic states", "method": {"name": "r²SCAN+rVV10, with Löwdin's projections of the states", "program": "our DFT code", "known_error": "In our tests on 61 crystals, our DFT code and VASP agreed within 0.05 eV on a centre and 1 point on a share nine times in ten, but another choice of orbitals often changes a share by 10 to 60% of itself, and typically moves a centre by 0.1 eV, or by 0.3 for an early metal's d and 0.7 for a metal's p."}, "notes": ["Our DFT code projects the states on free atoms' orbitals, made orthogonal by Löwdin's method, and our own script averages over energy, so counts and shares are approximate.", "A shell's centre is the mean energy of the middle 80% of its filled states, over all its element's atoms, and its marks are the means around their 10% and 90% points. Its count includes its share of the bonds, so a formally empty shell has one too.", "Energies are from the Fermi level, and states are counted down to −17 eV. A shell may have gaps between its marks, so its centre is a mean and needn't be a level. Weight in a distant band can pull a mark far out, and the centre too.", "Densities of states are of both spins, and are converged to about 5%, except beside narrow peaks and in dips. Those at the Fermi level are averaged over about 0.1 eV, so beside a steep edge they take in its tail.", "The rest of the states lies in shells that aren't named, such as most elements' outer s, or in no orbital, as between the atoms.", "These states are calculated without spin–orbit coupling, which would split Bi 6p and In 5p."], "caution": "The crystal's structure or ground state is in some doubt; see the notes after the results.", "structure": {"cell": {"a": 4.734, "c": 7.799}, "sites": [["In", "2b", "1/3", "2/3", 0], ["Bi", "2b", "1/3", "2/3", 0.374]], "relaxed_in": "r²SCAN+rVV10", "starting_structure": "a calculated one from the Alexandria database"}, "values": {"filled_shells": {"In 5s": {"electrons_per_atom": 1.2, "centre_eV": -5.64, "lower_mark_eV": -9.8, "upper_mark_eV": -3.6}, "In 5p": {"electrons_per_atom": 1.8, "centre_eV": null, "lower_mark_eV": null, "upper_mark_eV": -1.1}, "Bi 6s": {"electrons_per_atom": 1.6, "centre_eV": -11.03, "lower_mark_eV": -11.8, "upper_mark_eV": -8.4}, "Bi 6p": {"electrons_per_atom": 3.4, "centre_eV": -2.54, "lower_mark_eV": -5.6, "upper_mark_eV": -0.9}}, "states_at_the_fermi_level_per_eV_per_atom": 0.021, "mean_states_per_eV_per_atom_in_ranges_from_the_fermi_level": {"−1.5 to 0 eV": 0.46, "−0.3 to 0 eV": 0.086, "0 to 0.3 eV": 0.01, "0 to 1.5 eV": 0.35}, "shares_at_the_fermi_level_percent": {"Bi 6p": 78, "In 5p": 16, "In 5s": 3, "Bi 6s": 1, "the rest": 2}, "states_at_the_fermi_level_per_eV_per_atom_of_its_element": {"In 5s": 0.001, "In 5p": 0.007, "Bi 6s": 0.001, "Bi 6p": 0.033}}, "ground_state": {"method": "r²SCAN+rVV10", "program": "our DFT code", "energy_above_hull_meV_per_atom": 15, "magnetic_order": "none"}, "notes_on_the_results": {"notes": ["Part of In 5p lies far down, among the s bands, which pull its lower mark down to −11.0 eV, and can pull its centre too, which comes out at −3.39 eV, so neither is given as a value.", "Within 1.5 eV of the Fermi level the density of states, per eV and atom and averaged over about 0.1 eV, is highest (1.21) at the lower end of that range. Within 1.5 eV of the Fermi level it is lowest (0.008) at +0.10 eV.", "The remaining notes are on the crystal's structure and ground state.", "The crystal lies 15 meV per atom above another structure of this formula, one from the Materials Project in space group F-43m.", "The ground state's bands, in r²SCAN+rVV10, touch or overlap only slightly, and that functional can close a real gap."]}, "run_times": {"this_property": ["Our DFT code, r²SCAN+rVV10 single point with density of states (4 atoms, 405 k-points, 2,304-point k-mesh for the density of states): 35 s on 4 vCPUs (AMD EPYC)."]}}